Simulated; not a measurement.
{"step": "SiCl3OCH(CH2N(CH3)2)(CH3)* → SiCl2OCH(CH2N(CH3)2)(CH3)* + Cl*", "face": "NiSi₂(111)", "about": "Part of a network of reactions for the thermal atomic layer deposition of NiSi2 on itself. The slab was cut from the crystal at rev-vdW-DF2's lattice (a = 5.437 Å), and is 10.9 Å thick, with its lowest 50% of atoms held and Si outermost. In rev-vdW-DF2 it had the lowest surface energy of 18 endings of 9 low-index faces that aren't polar, each in its smallest cell, at chemical potentials midway between those of the film's equilibria with its two neighbouring solids. In rev-vdW-DF2's tests of this slab with Cl, CO and an adatom, a finer k-mesh than the energies' moved an energy of adsorption by up to 0.02 eV (2.5%), a wider cell (where the site was the same) by 0.009 eV (1.1%), and more held layers by 0.01 eV (1.2%), where the percentages are of those energies' mean size.", "method": "Plane-wave PAW DFT in our DFT code. rev-vdW-DF2 made the structures and vibrations, from starts that learned potentials proposed, and r²SCAN+rVV10, optB88-vdW and RPBE are single points on those structures. optB88-vdW is close kin to rev-vdW-DF2, so their agreement shows little, and RPBE has no dispersion, so it binds large fragments too weakly. A star marks what is adsorbed. Each fragment is alone in its cell on a clean face, where a film that grows is crowded and rough. Energies are electronic, with no zero-point energy unless they say so. The slab is Ni48Si96, with its lowest 72 atoms held, in a cell of 1.54 nm² by 30 Å, with a dipole correction. Its k-mesh is 2×2 shifted for structures and 2×2 shifted for energies, which are extrapolated from a Gaussian smearing of 0.2 eV. Each energy had a search for lower electronic states. rev-vdW-DF2's also tested for a magnet, and the other methods have spin only where it found one. Wavenumbers are with the slab held still, so by the reduced mass the stretch of a bond to one of its atoms is too low, by up to about half where that atom is much the lighter. Reactants and products are each at their lowest found, and apart, from runs that aren't among those timed here. For a metal complex that any cycle doses, a whole silane, H2, O2, O3 and N2O, that is only among the forms in which it lands from the gas. Free molecules and solids were relaxed in rev-vdW-DF2 too, in cells and meshes of their own, and each method has one cutoff for them and the slab. Atoms count as bonded within 1.22 times the sum of their covalent radii plus 0.1 Å, and hollows of different stacking aren't told apart.", "search": "The learned potential PET-MAD began 18 scans and 40 guesses with the bonds half made, and refined the lowest, which it also tried at 24 other places. Another learned potential climbed from 32 copies of the lowest tops. DFT tried 2 of the lowest paths, and a lower one may exist. Moves between sites and conformers are taken to be faster than the step. One calculator jumped between all these structures, which is the likely cause of any warning on its trajectory's energy.", "known_errors": ["Against 15 barriers of small molecules on Ru, Rh, Ir and NiAl, derived from measurements (three are those of functionals that match molecular beams, one of them RPBE), the mean absolute error was 0.41 eV (46% of the mean size) in rev-vdW-DF2, 0.50 (55%) in r²SCAN+rVV10, 0.35 (39%) in optB88-vdW and 0.16 (18%) in RPBE. On average rev-vdW-DF2 put the 7 from the gas 0.56 eV (77%) too low, the 5 splittings on the surface 0.29 eV (31%) too low and the 3 recombinations 0.28 eV (22%) too high. In rev-vdW-DF2, 29 differences between them of over 0.2 eV (0.87 on average) were 58% off, and 86% had the right sign. So rev-vdW-DF2 missed our pass mark (0.2 eV and 25%, with differences under 50% off and 85% right in sign). RPBE met it. Trends between faces are barely tested. No measured case had a halogen, a precursor or a large ligand, or was on Mo or a silicide.", "A random 162 steps were searched again on PET-MAD alone, about three times as hard and from another seed. In rev-vdW-DF2 its top was over 0.1 eV lower (about 14% of a typical barrier) in 24, and that much higher in 11. Only 10 of the lower ones were converged saddles that lead to the products, and those were at most 0.5 eV lower.", "As a test of the program alone, VASP made r²SCAN+rVV10 single points on the same structures for 1099 steps of smaller fragments without spin. Its barriers differed from our DFT code's by a mean 0.004 eV (0.6% of their mean size), and by at most 0.03."], "outcome": "The top is a saddle that was converged on DFT's forces, with a negative curvature along its mode. DFT relaxations from its two sides gave the structures before and after it. Those could stop at 0.05 eV/Å, so either may be a shelf and no true minimum.", "top_above_the_reactants_eV": {"rev-vdW-DF2": 0.55, "r²SCAN+rVV10": 0.71, "optB88-vdW": 0.53, "RPBE": 1.13, "range": "0.60 eV, 82% of their mean size (0.18 eV without RPBE)"}, "top_above_the_free_molecule_eV": {"rev-vdW-DF2": -0.6, "r²SCAN+rVV10": -0.58, "optB88-vdW": -0.74, "RPBE": 1.29, "range": "2.03 eV, 253% of their mean size (0.16 eV without RPBE)", "signs": "differ, but only by RPBE's"}, "reaction_energy_eV": {"rev-vdW-DF2": -0.89, "r²SCAN+rVV10": -0.95, "optB88-vdW": -0.91, "RPBE": -0.4, "range": "0.55 eV, 70% of their mean size (0.06 eV without RPBE)", "signs": "agree"}, "rates": {"about": "By transition-state theory, at kT/h over the highest in free energy of the top and the two sides, with no tunnelling, diffusion or count of equivalent paths. Where two fragments meet, a constant is per site, and is to be multiplied by both coverages. The adsorbate's atoms vibrate harmonically on a rigid slab, with imaginary modes and those under 50 cm⁻¹ raised to that, which understates the entropy of what is loosely bound.", "°C": [200, 300, 400], "forward": {"rev-vdW-DF2_zero_point_change_to_the_top_eV": -0.04, "rev-vdW-DF2_prefactor_over_the_top_at_300_°C_per_s": "8.7e+11", "log10_rate_constant_per_s": {"rev-vdW-DF2": [6.4, 7.4, 8.1], "r²SCAN+rVV10": [4.7, 6.0, 6.9], "optB88-vdW": [6.6, 7.6, 8.2], "RPBE": [0.2, 2.3, 3.8], "range": [6.4, 5.3, 4.4], "range_without_RPBE": [1.9, 1.6, 1.3]}}, "backward": {"rev-vdW-DF2_zero_point_change_to_the_top_eV": -0.01, "rev-vdW-DF2_prefactor_over_the_top_at_300_°C_per_s": "1.0e+12", "log10_rate_constant_per_s": {"rev-vdW-DF2": [-3.3, -0.6, 1.3], "r²SCAN+rVV10": [-5.6, -2.5, -0.4], "optB88-vdW": [-3.3, -0.6, 1.3], "RPBE": [-4.2, -1.4, 0.6], "range": [2.3, 1.9, 1.7], "range_without_RPBE": [2.3, 1.9, 1.7]}}, "from_the_gas": {"about": "Of an ideal gas that is trapped at every collision, and then either leaves or takes this step, on 15 sites a nm².", "collisions_per_site_and_s_at_10_Pa": [5200.0, 4800.0, 4400.0], "log10_chance_per_collision": {"rev-vdW-DF2": [-1.3, -2.1, -2.7], "r²SCAN+rVV10": [-1.4, -2.3, -2.9], "optB88-vdW": [-0.2, -0.9, -1.7], "RPBE": [-21.3, -18.7, -16.9], "range": [21.1, 17.8, 15.2], "range_without_RPBE": [1.2, 1.4, 1.2]}}}, "in_rev-vdW-DF2": {"apart": {"SiCl3OCH(CH2N(CH3)2)(CH3)*": "N to 1 Si", "SiCl2OCH(CH2N(CH3)2)(CH3)*": "N to 1 Si; Si to 1 Si", "Cl*": "Cl to 1 Si"}, "along_the_path": {"before": {"eV_against_the_top_on_the_structures_mesh": -0.06, "parting_Si20–Cl22_Å": 2.14, "bonded": "N to 1 Si; Si to 1 Si"}, "top": {"eV_against_the_top_on_the_structures_mesh": 0.0, "parting_Si20–Cl22_Å": 2.29, "bonded": "N to 1 Si; Si to 1 Si"}, "after": {"eV_against_the_top_on_the_structures_mesh": -1.28, "parting_Si20–Cl22_Å": 4.08, "bonded": "N to 1 Si; Si to 1 Si; Cl to 1 Si"}}, "at_the_top": {"bonds_to_the_slab_Å": {"N10–Si(s)": [2.16], "Si20–Si(s)": [2.45]}, "own_bonds_Å": {"C1–C5": 1.52, "C5–C7": 1.52, "C7–N10": 1.51, "N10–C11": 1.49, "N10–C15": 1.49, "C5–O19": 1.43, "O19–Si20": 1.68, "Si20–Cl21": 2.15, "Si20–Cl22": 2.29, "Si20–Cl23": 2.16}, "bader_charge_e": -0.51, "bader_charges_e": {"C1": 0.02, "C5": 0.5, "C7": 0.26, "N10": -1.06, "C11": 0.27, "C15": 0.27, "O19": -1.33, "Si20": 2.36, "Cl21": -0.73, "Cl22": -0.66, "Cl23": -0.72}, "work_function_eV": {"clean": 4.74, "with_it": 4.56}, "largest_move_of_a_slab_atom_Å": 0.16, "wavenumbers_cm-1": "75i 37 53 65 78 90 100 114 130 150 172 176 193 210 216 222 228 235 269 293 327 342 361 414 430 437 454 487 548 657 782 886 893 936 969 1000 1037 1072 1084 1119 1154 1169 1213 1274 1299 1336 1351 1368 1383 1407 1422 1428 1429 1435 1446 1447 1455 2922 2929 2934 2936 2947 2970 3004 3005 3005 3046 3046 3082", "structure_Å": "C1 0.00 0.00 3.91; H2 0.86 0.53 4.34; H3 0.34 -0.59 3.04; H4 -0.40 -0.69 4.67; C5 -1.06 1.01 3.47; H6 -1.37 1.62 4.33; C7 -2.24 0.24 2.90; H8 -2.65 -0.37 3.72; H9 -1.90 -0.45 2.12; N10 -3.39 1.03 2.31; C11 -4.63 0.26 2.59; H12 -5.49 0.78 2.16; H13 -4.75 0.17 3.68; H14 -4.55 -0.74 2.15; C15 -3.55 2.39 2.88; H16 -3.69 2.33 3.97; H17 -2.67 3.01 2.65; H18 -4.43 2.85 2.42; O19 -0.54 1.87 2.44; Si20 0.30 3.33 2.54; Cl21 -0.90 5.11 2.66; Cl22 2.53 3.84 2.34; Cl23 0.65 3.27 4.67; Si(s) -3.24 1.22 0.16; Si(s) 0.12 3.19 0.09"}}, "notes": ["SiCl3OCH(CH2N(CH3)2)(CH3)* is taken as it lands from the gas, with no full bond from its Si to the slab. A form with one may be much lower, and may be the one in which it lands on another face.", "Whatever has over nine atoms other than H is in a wider cell than the rest. Each energy is taken against its own cell's clean slab.", "In RPBE the reactant lies above the free molecule at this structure, so that method's rates here mean little."], "run_times": ["a search for a fragment's poses with the learned potential PET-MAD (167 atoms): 1,816 s on 16 vCPUs (AMD EPYC).", "a search for a step's saddles with the learned potential PET-MAD (167 atoms): 4,474 s on 16 vCPUs (AMD EPYC).", "rev-vdW-DF2 search for a saddle and its ends in our DFT code, with the learned potential PET-MAD choosing the steps (167 atoms): 1,823 s on 16 vCPUs (Intel Xeon).", "rev-vdW-DF2 relaxation of a slab in our DFT code (144 atoms): 56 s on 16 vCPUs (AMD EPYC).", "rev-vdW-DF2 single point on a slab in our DFT code, with a search for lower electronic states, 3 runs (144 to 167 atoms): 43 to 2,161 s each on 16 vCPUs (AMD EPYC, Intel Xeon).", "r²SCAN+rVV10 single point on a slab in our DFT code, with a search for lower electronic states, 2 runs (144 to 167 atoms): 229 to 247 s each on 16 vCPUs (AMD EPYC).", "optB88-vdW single point on a slab in our DFT code, with a search for lower electronic states, 2 runs (144 to 167 atoms): 49 to 103 s each on 16 vCPUs (AMD EPYC).", "RPBE single point on a slab in our DFT code, with a search for lower electronic states, 2 runs (144 to 167 atoms): 35 to 72 s each on 16 vCPUs (AMD EPYC).", "searches for saddles and their ends with a learned potential, and not DFT (167 atoms): 25 s on one shared H100.", "rev-vdW-DF2 force constants of an adsorbate by finite differences in our DFT code, 4 runs (167 atoms): 1,177 to 2,882 s each on 16 vCPUs (AMD EPYC, Intel Xeon)."]}